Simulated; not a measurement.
{"formula": "LiPaVO5", "space_group": "C2/c", "property": "relaxed structure and formation energy", "method": {"name": "r²SCAN", "program": "dft", "known_error": "On compounds of Pa to Cm in our tests, with or without rVV10, it missed over 50 measured formation enthalpies by 0.07 to 0.08 eV per atom and 147 volumes by 2.2% on average. Its competing phases and elements may have used any of our builds. Put on one zero, their energies agreed within 0.13 meV per atom in nine of ten, but about one magnetic run in fifty ended in another state."}, "notes": ["A learned potential took the relaxation's first steps, and DFT finished it. No distortion of lower symmetry was looked for, except any that an order of spins or orbitals brings, so the crystal may be unstable against one.", "The values with spin–orbit coupling rest on a further run, with no atom moved and the spins started along c. All the others leave it out. With Pa to Cm we haven't tested the coupling's effect on the formation energy against measurement, and it can differ much between functionals and between programs.", "The hull is built from a list of measured and predicted phases of these elements, in the same method. Most of those were relaxed by a learned potential and then loosely by DFT, which in a few left the potential's cell as it was.", "In our tests the cohesive energies of 22 transition metals missed by 0.4 eV per atom on average, and a compound carries its elements' errors in proportion.", "In our tests the cohesive energies of Th to Cm missed by up to 1 eV per atom.", "A label such as O1 counts that element's sites, in the structure's order.", "The formation energy is relative to bcc Li, tetragonal Pa, bcc V and O₂ molecules.", "Our list of phases has no other structure of this formula, so none was compared.", "Few compounds of Pa have been made, so a missing competing phase is likelier than usual.", "Protactinium has no stable isotope, so this crystal is radioactive.", "r²SCAN can choose the wrong magnetic order, or give one to a crystal that really has none."], "caution": "Some of these results are doubtful; see the notes after them.", "values": {"formation_energy_eV_per_atom": -3.038, "energy_above_hull_meV_per_atom": 118, "cohesive_energy_eV_per_atom": 6.39, "band_gap_eV": 0.2, "gap_is_direct": true, "least_direct_gap_eV": 0.2, "density_g_per_cm3": 5.07, "volume_Å3_per_atom": 15.1, "magnetic_order": "ferromagnetic", "kind_of_order_is_decided_in_this_method": true, "net_moment_μB_per_formula_unit": 1.0, "formation_energy_with_spin_orbit_eV_per_atom": -3.052, "band_gap_with_spin_orbit_eV": 0.21, "dimensions_of_bonding": 3, "is_polar": false, "nearest_neighbours_Å": {"V–O": 1.77, "Li–O": 1.95, "Pa–O": 2.16}, "neighbours": {"Li": "5 O (1 at 1.95, 2 at 2.00 and 2 at 2.65 Å)", "Pa": "6 O (2 at 2.16 and 4 at 2.19 Å) [PaO₆ octahedron, angles 85 to 95°]", "V": "4 O (2 at 1.77 and 2 at 1.79 Å) [VO₄ tetrahedron, angles 97 to 116°]", "O1": "1 Li at 1.95 Å and 2 Pa at 2.16 Å", "O2": "1 V at 1.77 Å, 1 Pa at 2.19 Å and 1 Li at 2.65 Å", "O3": "1 V at 1.79 Å, 1 Li at 2.00 Å and 1 Pa at 2.19 Å"}, "shortest_distances_of_other_pairs_Å": {"Li–V": 2.68, "Li–Pa": 3.37, "Pa–V": 3.7}, "lowest_mixture_of_other_formulas": [{"formula": "LiPa3O8", "space_group": "Pm-3m", "share_of_atoms": 0.5, "formation_energy_eV_per_atom": -3.697, "structure_is_from": "Alexandria"}, {"formula": "V6O11", "space_group": "P-1", "share_of_atoms": 0.258, "formation_energy_eV_per_atom": -2.664, "structure_is_from": "the Materials Project"}, {"formula": "Li3VO4", "space_group": "Pmn2_1", "share_of_atoms": 0.212, "formation_energy_eV_per_atom": -2.554, "structure_is_from": "the Materials Project"}, {"formula": "LiV2O5", "space_group": "Pnma", "share_of_atoms": 0.03, "formation_energy_eV_per_atom": -2.594, "structure_is_from": "the Materials Project"}], "energy_above_that_mixture_meV_per_atom": 118}, "structure": {"cell": {"a": 8.289, "b": 8.486, "c": 8.085, "beta": 121.85}, "sites": [["Li", "4e", 0, 0.3184, 0.25], ["Pa", "4a", 0, 0, 0], ["V", "4e", 0, 0.6338, 0.25], ["O", "4e", 0, 0.0887, 0.25], ["O", "8f", 0.0034, 0.2489, 0.9321], ["O", "8f", 0.1891, 0.4934, 0.3345]], "relaxed_in": "r²SCAN", "before_relaxation": {"source": "a calculated one from the Alexandria database", "space_group": "C2/c", "cell": {"a": 8.096, "b": 8.599, "c": 8.141, "beta": 118.09}, "sites": [["Li", "4e", 0, 0.316, 0.25], ["Pa", "4a", 0, 0, 0], ["V", "4e", 0, 0.6329, 0.25], ["O", "4e", 0, 0.0863, 0.25], ["O", "8f", 0.0095, 0.2437, 0.9356], ["O", "8f", 0.1902, 0.4918, 0.3521]]}}, "notes_on_the_results": {"notes": ["Through its 5 O, Li shares edges with 2 Pa and 1 V, and corners with 2 Pa and 2 V. Through its 6 O, Pa shares edges with 2 Li, and corners with 2 Li, 2 Pa (Pa–O–Pa 139°) and 4 V. Through its 4 O, V shares an edge with 1 Li, and corners with 2 Li and 4 Pa.", "The band gap is direct, at the zone-boundary point k = (0, 1, 0). Both edges of the gap belong to the majority spin. Here k is in the reciprocal axes of the conventional cell.", "Spin–orbit coupling changes the gap by at most a third, and on average narrows the direct gaps by under a third of the least one, so the bands are taken not to be inverted by it.", "Without a U, the gap in r²SCAN of a compound with moments on an open d shell can be several times too narrow."]}, "run_times": {"relaxation_and_ground_state": ["The learned potential PET-OMat, first guess at the structure, which DFT may not use (16 atoms): 10 s on 4 vCPUs (Intel Xeon).", "r²SCAN single point, 2 runs (16 atoms): 10 s (75 k-points, light settings) and 33 s (36 k-points, spin-polarised) on 4 vCPUs (Intel Xeon).", "r²SCAN single point, 21 runs (spin-polarised): from 8 s (16 atoms, 100 k-points, light settings) to 6.8 min (64 atoms, 72 k-points) on 16 vCPUs, summing to 17 min.", "r²SCAN relaxation (16 atoms, 75 k-points, spin-polarised, 22 steps): 78 s on 16 vCPUs (Intel Xeon).", "r²SCAN single point with band energies, 3 runs (16 atoms, spin-polarised): from 16 s (45 k-points, bands at 13 k-points) to 59 s (288 k-points, bands at 150 k-points) on 16 vCPUs (Intel Xeon), summing to 1.7 min.", "r²SCAN+SOC single point with band energies, 2 runs (16 atoms, 45 k-points): 30 s (bands at 13 k-points) and 33 s (with a search for the band edges over many further k-points) on 16 vCPUs (Intel Xeon).", "Together these used 5.6 vCPU-hours."]}}